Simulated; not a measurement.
{"formula": "Na2MnGe2Se6", "space_group": "I4/mcm", "property": "magnetocrystalline anisotropy and orbital moments", "method": {"name": "r²SCAN with spin–orbit coupling, in the projected form, by second variation", "program": "dft", "known_error": "On insulators with first-row d³ or high-spin d⁵ ions in our tests, it missed the measured anisotropy by up to 0.35 meV per magnetic atom. On eight of those in the DFT code, second variation missed by up to 0.13 meV, which was half of that crystal's measured value, and gave the wrong sign for one with a tiny anisotropy. r²SCAN has no unique form for spins that can tilt. On 60 random magnets with small cells, in the DFT code but with older PAW data and coarser k-meshes, the spin–orbit part in its multicollinear form, which we trust less, differed from the projected form's by a median of 21%, and had the other sign for 6. In the projected form, second variation came within 10% of self-consistent runs for 56 of the 58 of those that had both."}, "notes": ["In the calculated order, spins are opposed in all of the Mn–Mn pairs at 5.48 Å and in none at 7.75 Å. The real crystal's pattern can be another.", "The anisotropy is for 0 K, and includes the dipolar energy. We haven't tested the orbital moments against measurements.", "The remaining notes are on the crystal's structure and ground state.", "Without a U, the gap in r²SCAN+rVV10 of a compound with moments on an open d shell can be several times too narrow.", "r²SCAN+rVV10 can choose the wrong magnetic order, or give one to a crystal that really has none."], "caution": "Some of these results are doubtful; see the notes after them.", "values": {"anisotropy_constant_MJ_per_m3": -0.011, "anisotropy_energy_meV_per_magnetic_atom": -0.02, "easy_plane_at_right_angles_to": "c", "direction_is_clear_of_the_known_error": false, "orbital_moments_μB": {"spins along c": {"Mn": 0.011}, "spins along a": {"Mn": 0.014}}}, "structure": {"cell": {"a": 7.745, "c": 18.98}, "sites": [["Na", "8f", 0, 0, 0.1116], ["Mn", "4b", 0, 0.5, 0.25], ["Ge", "8g", 0, 0.5, 0.0848], ["Se", "8h", 0.1639, 0.6639, 0], ["Se", "16l", 0.1712, 0.6712, 0.3411]], "relaxed_in": "r²SCAN+rVV10", "starting_structure": "a measured one from the Crystallography Open Database"}, "ground_state": {"method": "r²SCAN+rVV10", "program": "dft", "energy_above_hull_meV_per_atom": 6, "magnetic_order": "antiferromagnetic"}, "notes_on_the_results": {"notes": ["Spin–orbit coupling is added to the collinear state by second variation. In r²SCAN the spin moments within atomic spheres are Mn ±4.29 μB. Without spin–orbit coupling, and on a rough k-mesh, the gap is about 1.6 eV.", "The spins come out lying in the plane at right angles to c. Along c they cost 0.0201 meV per magnetic atom more, so K = −0.0113 MJ/m³. K is less than semilocal functionals usually miss by in an insulator, so which direction is easier isn't settled.", "In meV per magnetic atom, the energy along a less that along c is made of −0.0359 from spin–orbit coupling in second variation and +0.0158 from the dipolar fields between the atoms (without a sample's shape). Half the change in each element's spin–orbit energy is Na +0.0001, Mn +0.0158, Ge −0.0025, Se −0.0504. That splits what two elements cause together equally between them, and would add up to the first part if second order were exact.", "Orbital moments are means over a site's atoms, projected on orthogonalised (Löwdin) atomic orbitals, in second variation, and positive where parallel to the atom's spin.", "The dipolar part is summed over the spin density of the run without spin–orbit coupling. It leaves out each atom's field on itself, taking an atom to be all the points that lie nearest to it. With touching spheres as the atoms, it would be +0.0109 meV per magnetic atom, in place of +0.0158.", "In its projected form, r²SCAN sees the spin density only along the direction that is being tested, so a tilt of the spins away from that direction has no exchange field.", "The finest k-mesh has 144 points, with a smearing of 0.05 eV. The directions are compared by their free energies at that smearing. The PAW data and the cutoff, of 528 eV, are the defaults of the DFT code."]}, "run_times": {"this_property": ["r²SCAN single point (44 atoms, 18 k-points, spin-polarised): 16 s on 16 vCPUs (Intel Xeon).", "NumPy and SciPy, dipolar sum over the spin density: 18 s on 16 vCPUs (Intel Xeon).", "r²SCAN single point with force-theorem magnetic anisotropy, continued from the converged state, 2 runs (44 atoms, 18 k-points, spin-polarised): 77 s and 3.7 min (144-point k-mesh for the non-self-consistent bands) on 16 vCPUs (Intel Xeon).", "Together these used 88 vCPU-minutes."]}}